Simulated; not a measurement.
{"film": "amorphous In–Ga–Zn oxide (In:Ga:Zn = 4:2:3)", "defect": "one H in an oxygen vacancy", "method": "Plane-wave PAW DFT in VASP 6.6.1, with the potentials In_d, Ga_d_GW, Zn, O and H, at 450 eV, in a periodic amorphous cell of about 72 metal atoms, made self-consistent at the one k-point (¼, ¼, ¼). Each run begins with a rough one in PBEsol, which in a charged cell gives a BRMIX warning, as it starts from neutral atoms. Every run is a single point at a structure that r²SCAN relaxed in our DFT code, in a cell that a learned potential had quenched. A defect's structure is a minimum from a search about one site. It needn't be the lowest there, nor its charge the stable one. The cell has one defect for about 100 O, and a uniform background cancels any charge. Its O are matched to the perfect film's by the least movement, which also names any vacant site, and a distance from the defect is from the nearest of that site and its H. r²SCAN and LAK are meta-GGAs, and HSE06 is a screened hybrid. A quadrupole coupling, as NMR sees it, is C_Q = eQV_zz/h, where V_zz is the largest principal value in size of the electric field gradient at the nucleus, with the atoms at rest and no spin. η is that tensor's asymmetry, from 0 to 1, and near 1 the sign of C_Q means little. Q is 2.85783 for ²H, −25.58 for ¹⁷O, 772 for ¹¹⁵In, 107 for ⁷¹Ga and 122 for ⁶⁷Zn, in mb (Pyykkö, Mol. Phys. 116, 1328, 2018), the last good to 8%. The cores are frozen, so their polarisation is left out. The atoms described are any H, any hydroxyl's O, the nearest metal to any H on metal and, where electrons are trapped, the nearby metal or pair of metals whose spheres gain most s electrons in r²SCAN. Beside an H, those must also match the metals that hold the electrons in our DFT code. If that leaves no O or no metal, the most changed one is added, which is that within 4 Å whose 1s level the defect moves most, up or down. In, Ga and Zn count as bonded to O within 2.65, 2.35 and 2.5 Å, and to H within 2.45, 2.2 and 2.25, and H to O within 1.3.", "film's_making": "The film is modelled by 6 cubic, periodic and stoichiometric cells of 168 atoms, with no surface and no hydrogen of their own. A learned potential cooled each from a melt, at 10 K/ps from 1,900 to 700 K, at no pressure. 2 more of this film's cells were dropped for beginning to crystallise. r²SCAN relaxed the cells to zero pressure, though a cube keeps a shear stress of about 1 GPa, and aged them: it put a vacancy (neutral, and +2) or a proton at each O, or a hydride beside each metal atom, relaxed, undid that and relaxed again, and kept any form that was over 0.04 eV lower with no O–O or metal–metal bond. A wider search can still find lower ones. A sputtered or ALD film isn't made so, and its structure may differ.", "known_errors": "Against PySCF's r²SCAN with all electrons in 11 small molecules, the gradients at In, Ga and Zn were on average 10 to 12% too small with the usual potentials, and 2 to 4% with semicore ones, which free the next s and p shells. With either they were about 4% too small at O, and 3% too large at H. In four cells of amorphous InGaZnO₄, semicore potentials raised In's by 10%, Ga's by 9% and Zn's by 4%. No value here is corrected for that. In five defects' cells with the usual potentials, a cutoff of 600 eV or four k-points moved an element's in r²SCAN by under 1% on average. No larger cell was tried, and no second code has repeated a film.", "lab_check": "Against seven measured couplings of Zn, Ga and O in crystalline oxides and hydroxides, r²SCAN's median miss was 20%, which misses our bar of 15%, LAK's 20% and HSE06's 18%. r²SCAN's were 20 to 26% too small at three Ga, 43% at the one Zn, and up to 17% too large at three O. With semicore potentials, which we tried afterwards, its median miss was 18%. We found none at In or H, or in a film.", "series": "Quadrupole couplings: single H atoms in oxygen vacancies in amorphous In–Ga–Zn oxide (In:Ga:Zn = 4:2:3)", "cell": {"name": "cell 5, site 151", "atoms_with_no_defect": "In32 Ga16 Zn24 O96", "side_Å": 12.91, "film's_density_g/cm³": 6.04}, "charge": "−1", "hydrogen_is": "H on metal", "metals_about_the_vacant_site_in_the_perfect_film": "In2Zn", "atoms_within_4_Å_of_the_defect_or_described_below,_by_their_numbers_in_this_cell,_xyz_in_Å": "the vacant site: 0.70 -1.28 -0.75; H 167: 0.00 0.00 0.00; Zn 48: 1.47 0.68 -0.49; In 30: -0.89 -1.72 -1.21; In 20: -1.17 0.69 1.43; In 24: 1.54 -1.68 -2.59; O 135: -1.87 -1.24 0.66; O 160: 2.92 -0.38 -1.29; O 109: 0.50 1.88 -1.62; O 90: 0.01 -0.73 2.60; O 106: 2.17 1.00 1.29; O 118: -0.34 2.71 1.35; O 113: -2.44 1.84 0.05; Zn 60: -0.85 2.88 -0.69; O 83: 2.90 -3.54 -0.77; O 144: 0.98 0.04 -3.64; O 104: -1.82 -0.25 -2.66; O 153: -0.44 -3.93 0.81; Ga 43: -0.47 1.16 -3.04; Zn 57: 1.99 -0.48 2.63; In 31: 4.03 -1.83 -0.15; Ga 34: 1.45 2.59 1.76; In 8: -1.25 -2.58 2.29; O 85: -2.50 -3.24 -1.22; O 158: 0.91 -3.04 -4.14; O 101: 3.32 -2.22 -3.59; O 77: 3.61 -1.64 1.96", "about_this_form": ["A wider search in r²SCAN has since found a lower form at this site and charge.", "Its H is bonded as at charge +1, and metals nearby trap the two further electrons. Except in Ga-rich films with no In, such forms nearly always lie over their site's form at +1 in HSE06, even with the Fermi level at the conduction edge."], "nuclei": [{"nucleus": "²H of atom 167", "is": "an H on metal", "neighbours_(and_how_many_O_each_metal_has)": "Zn at 1.70 Å (3 O), In at 1.98 Å (5 O), In at 2.28 Å (3 O); nearest O at 2.34 and 2.53 Å", "C_Q_MHz": {"r²SCAN": 0.046, "LAK": 0.047, "HSE06": 0.048}, "η": {"r²SCAN": 0.74, "LAK": 0.76, "HSE06": 0.75}}, {"nucleus": "¹⁷O of atom 118", "is": "the most changed O within 4 Å", "neighbours_(and_how_many_O_each_metal_has)": "Ga at 1.83 Å (4 O), Zn at 2.11 Å (5 O), In at 2.18 Å (5 O), In at 2.32 Å (5 O)", "from_the_defect_Å": 3.04, "in_the_perfect_film": "Ga at 1.80 Å (4 O), Zn at 2.02 Å (5 O), In at 2.05 Å (5 O)", "moved_from_there_Å": 0.34, "in_the_perfect_film_in_r²SCAN": {"C_Q_MHz": 3.42, "η": 0.82}, "C_Q_MHz": {"r²SCAN": 3.27, "LAK": 3.08, "HSE06": 3.43}, "η": {"r²SCAN": 0.47, "LAK": 0.5, "HSE06": 0.46}}, {"nucleus": "⁶⁷Zn of atom 48", "is": "the nearest metal to an H on metal", "neighbours": "O at 1.92, 1.94 and 1.96 Å; H at 1.70 Å; nearest metal Ga at 2.95 Å", "from_the_defect_Å": 1.7, "in_the_perfect_film": "O at 1.92, 1.92, 1.96 and 2.06 Å; nearest metal Ga at 2.97 Å", "moved_from_there_Å": 0.18, "in_the_perfect_film_in_r²SCAN": {"C_Q_MHz": 20.8, "η": 0.75}, "C_Q_MHz": {"r²SCAN": 24.6, "LAK": 24.8, "HSE06": 24.9}, "η": {"r²SCAN": 0.68, "LAK": 0.67, "HSE06": 0.72}}, {"nucleus": "¹¹⁵In of atom 30", "is": "a metal with a share of the trapped electrons", "neighbours": "O at 2.16, 2.22 and 2.26 Å; H at 2.28 Å; nearest metal In at 2.80 Å", "from_the_defect_Å": 1.71, "in_the_perfect_film": "O at 2.02, 2.14, 2.17, 2.18 and 2.23 Å; nearest metal In at 3.10 Å", "moved_from_there_Å": 0.31, "s_electrons_gained_in_r²SCAN": 0.17, "in_the_perfect_film_in_r²SCAN": {"C_Q_MHz": -239, "η": 0.82}, "C_Q_MHz": {"r²SCAN": -361, "LAK": -375, "HSE06": -381}, "η": {"r²SCAN": 0.21, "LAK": 0.19, "HSE06": 0.2}}, {"nucleus": "¹¹⁵In of atom 24", "is": "a metal with a share of the trapped electrons", "neighbours": "O at 2.09, 2.11, 2.16 and 2.30 Å; nearest metal In at 2.80 Å", "from_the_defect_Å": 2.07, "in_the_perfect_film": "O at 2.08, 2.09, 2.10, 2.14 and 2.21 Å; nearest metal Zn at 2.98 Å", "moved_from_there_Å": 0.2, "s_electrons_gained_in_r²SCAN": 0.07, "in_the_perfect_film_in_r²SCAN": {"C_Q_MHz": -204, "η": 0.76}, "C_Q_MHz": {"r²SCAN": -201, "LAK": -215, "HSE06": -212}, "η": {"r²SCAN": 0.54, "LAK": 0.49, "HSE06": 0.54}}], "other_atoms_within_4_Å": {"columns": "the atom (and its neighbours), its distance from the defect in Å, C_Q in MHz in the perfect film in r²SCAN, the same here in r²SCAN, LAK and HSE06, and η here in r²SCAN", "rows": ["In 20 (5 O and 1 H, was 5 O) 1.98 186 -141 -139 -150 0.75", "O 135 (In4) 2.34 2.06 -1.64 -1.57 -1.66 0.81", "O 160 (In2Zn2) 2.46 -2.59 3.03 2.84 3.14 0.55", "O 109 (GaZn2) 2.53 4.57 4.25 4.02 4.35 0.73", "O 90 (In3Zn) 2.70 1.98 1.75 1.69 1.76 0.68", "O 106 (GaZn2) 2.71 4.23 4.44 4.12 4.55 0.39", "O 113 (In2Zn2) 3.06 2.49 1.85 1.70 1.98 0.61", "Zn 60 (5 O) 3.08 -9.6 -12.5 -12.6 -13.1 0.79", "O 83 (In3) 3.15 3.81 3.34 3.14 3.45 0.97", "O 144 (InGa2) 3.19 4.92 5.58 5.17 5.81 0.29", "O 104 (In2Ga2, was InGa2) 3.23 3.94 -2.91 -2.82 2.96 1.00", "O 153 (InGaZn) 3.28 4.63 4.19 3.93 4.35 0.81", "Ga 43 (5 O, was 4 O) 3.28 -19.5 17.3 -17.3 -17.9 0.99", "Zn 57 (5 O) 3.33 21.0 20.2 20.6 20.4 0.38", "In 31 (5 O) 3.43 268 180 177 190 0.81", "Ga 34 (4 O) 3.45 10.0 -9.6 -9.7 -10.2 0.44", "In 8 (6 O) 3.67 -90 91 89 96 0.91", "O 85 (InGa2) 3.79 3.82 3.82 3.61 3.95 0.67", "O 158 (In2Zn2) 3.84 -1.52 1.82 1.70 1.91 0.47", "O 101 (In4) 3.98 2.54 3.25 3.09 3.40 0.98", "O 77 (In2GaZn) 3.99 1.86 1.72 -1.51 1.88 0.96"]}, "run_times": ["r²SCAN ground state, with core levels and field gradients, in VASP, 2 runs (168 atoms): 586 to 657 s each on 16 vCPUs (AMD EPYC, Intel Xeon).", "LAK ground state, with core levels and field gradients, in VASP (168 atoms): 849 s on 16 vCPUs (Intel Xeon).", "HSE06 ground state, with core levels and field gradients, in VASP (168 atoms): 3,800 s on 16 vCPUs (AMD EPYC)."]}